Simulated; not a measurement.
{"formula": "LiAsF6", "space_group": "R-3", "property": "Seebeck coefficient against doping and temperature", "of": {"carriers": "electrons"}, "method": {"name": "Boltzmann equation at a constant relaxation time, on r²SCAN's bands with spin–orbit coupling", "program": "The DFT code and BoltzTraP2 26.3.1", "known_error": "In our only tests with gaps over 1 eV in r²SCAN, on three oxides and TiCoSb, whose gaps reach 2.2 eV, it fell short of all 14 measured coefficients, typically by a third."}, "notes": ["BoltzTraP2 interpolated the bands from 101 k-points that symmetry leaves distinct, and misses further points near the edges by about 1 meV.", "Each mass is that of one parabolic band with as many electrons and the same conductivity or Seebeck coefficient.", "The values without an axis are for grains of all orientations side by side.", "While one sign of carrier conducts, the coefficient depends on how the relaxation time changes with energy, and not on its length. The second set of values has scattering in proportion to the density of states, which in doped crystals missed measurements by more, nearly always falling short, and sometimes had the wrong sign.", "The highest power factor is sought among the dopings of 10¹⁷ to 10²¹ per cm³ that give the coefficient the carriers' own sign, and leave the Fermi level within 0.5 eV of the gap.", "Doping only moves the Fermi level in the static crystal's bands, which is crude at 10²¹ per cm³. Phonon drag and polarons are left out, and whether the crystal can be so doped or so heated isn't calculated.", "The remaining notes are on the crystal's structure and ground state.", "The gap of a halide in r²SCAN is typically 25 to 35% too narrow, by our tests."], "structure": {"cell": {"a": 4.943, "c": 13.069}, "sites": [["Li", "3a", 0, 0, 0], ["As", "3b", 0, 0, 0.5], ["F", "18f", 0.0289, 0.4009, 0.2435]], "relaxed_in": "r²SCAN", "starting_structure": "a calculated one from the Materials Project"}, "values": {"net_doping_per_cm3": [1e+18, 1e+19, 1e+20, 1e+21], "seebeck_coefficient_microvolt_per_K": {"300 K": [-514, -318, -140, -38], "600 K": [-607, -409, -219, -74], "900 K": [-662, -464, -270, -105]}, "seebeck_coefficient_with_scattering_by_density_of_states_microvolt_per_K": {"300 K": [-461, -267, -99, -12], "600 K": [-551, -354, -166, -29], "900 K": [-602, -404, -211, -48]}, "seebeck_coefficient_by_axis_microvolt_per_K": {"a": {"300 K": [-514, -318, -140, -37], "600 K": [-606, -408, -218, -72], "900 K": [-660, -462, -268, -103]}, "c": {"300 K": [-515, -319, -141, -39], "600 K": [-608, -411, -221, -77], "900 K": [-665, -467, -273, -110]}}, "conductivity_over_relaxation_time_1e18_per_ohm_m_s": {"300 K": [0.023, 0.23, 2.2, 18], "600 K": [0.021, 0.21, 2.1, 17], "900 K": [0.019, 0.19, 1.9, 16]}, "conductivity_over_relaxation_time_by_axis_1e18_per_ohm_m_s": {"a": {"300 K": [0.022, 0.22, 2.1, 16], "600 K": [0.02, 0.2, 1.9, 16], "900 K": [0.018, 0.18, 1.8, 14]}, "c": {"300 K": [0.025, 0.25, 2.5, 20], "600 K": [0.024, 0.24, 2.3, 19], "900 K": [0.022, 0.22, 2.1, 18]}}, "fermi_level_above_the_conduction_band_bottom_eV": {"300 K": [-0.09, -0.03, 0.06, 0.27], "600 K": [-0.24, -0.12, 0.02, 0.25], "900 K": [-0.41, -0.23, -0.04, 0.23]}, "conductivity_mass_in_electron_masses": {"300 K": [1.2, 1.2, 1.3, 1.6], "600 K": [1.3, 1.3, 1.4, 1.7], "900 K": [1.5, 1.5, 1.5, 1.8]}, "seebeck_mass_in_electron_masses": {"300 K": [1.2, 1.2, 1.2, 1.3], "600 K": [1.2, 1.2, 1.2, 1.3], "900 K": [1.2, 1.2, 1.2, 1.3]}, "highest_power_factor_over_relaxation_time_1e10_W_per_m_K2_s": {"300 K": 4.3, "600 K": 11, "900 K": 19}, "doping_at_that_power_factor_per_cm3": {"300 K": 1e+20, "600 K": 3e+20, "900 K": 5e+20}, "seebeck_coefficient_at_that_power_factor_microvolt_per_K": {"300 K": -138, "600 K": -141, "900 K": -151}, "gap_of_these_bands_eV": 6.73}, "ground_state": {"method": "r²SCAN", "program": "dft", "energy_above_hull_meV_per_atom": 0, "magnetic_order": "none"}, "notes_on_the_results": {"notes": ["The bands have a gap of 6.73 eV, against a gap of 6.73 eV without spin–orbit coupling.", "Within 0.3 eV of their bottom, the conduction bands have minima at Γ (one valley)."]}, "run_times": {"this_property": ["r²SCAN+SOC single point with band energies, 2 runs (8 atoms, 100 k-points): 6 s (bands at 74 k-points) and 6 s (bands at 51 k-points) on 16 vCPUs (AMD EPYC).", "BoltzTraP2, band interpolation and Boltzmann transport (8 atoms, 10 bands, 101 irreducible k-points): 9 s on 4 vCPUs (AMD EPYC).", "BoltzTraP2, band interpolation and search for valleys (8 atoms, 10 bands, 101 irreducible k-points): 2 s on 4 vCPUs (AMD EPYC).", "Together these used 3.9 vCPU-minutes."]}}